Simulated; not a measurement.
{"formula": "AgCoAsO4", "space_group": "I-4", "property": "electric field gradients and quadrupole couplings", "method": {"name": "r²SCAN+U (U = 2.3 eV on Co)", "program": "dft", "known_error": "In our tests on 74 crystals, none a known magnet or with a U, 83 quadrupole couplings lay typically 10% from the measured ones, but small ones can be far off, and in four salts with nearly degenerate d orbitals Fe's Mössbauer splittings were mostly 1.6 to 3 times too large."}, "notes": ["The gradients are for atoms at rest. Vzz is the tensor's principal value of largest size. A coupling is the size of eQVzz/h, for the isotope's tabulated quadrupole moment Q (Stone, IAEA, INDC(NDS)-0833, 2021).", "The gradients are those of the magnetic state, whose order, uneven filling of the orbitals or slight distortion can give a site a gradient or an asymmetry that the structure's symmetry forbids. Where it makes a site's atoms differ, the largest is given. An NQR line leaves out the hyperfine field of that order, which would split it.", "The remaining notes are on the crystal's structure and ground state.", "In our tests on oxides, the gap in r²SCAN with a U missed measured ones by 0.5 eV on average, and was about as often too wide as too narrow.", "r²SCAN+U can choose the wrong magnetic order, or give one to a crystal that really has none."], "caution": "The crystal's structure or ground state is in some doubt; see the notes after the results.", "structure": {"cell": {"a": 5.338, "c": 7.539}, "sites": [["Ag", "2a", 0, 0, 0], ["Co", "2b", 0, 0, 0.5], ["As", "2c", 0, 0.5, 0.25], ["O", "8g", 0.1535, 0.2845, 0.3741]], "relaxed_in": "r²SCAN+U (U = 2.3 eV on Co)", "starting_structure": "a calculated one from the Alexandria database"}, "values": {"sites": {"Ag": {"Vzz_1e21_V_per_m2": 7.57, "asymmetry": 0.0}, "Co": {"Vzz_1e21_V_per_m2": 3.98, "asymmetry": 0.0, "isotope": "59Co", "quadrupole_coupling_size_MHz": 40.4, "highest_NQR_line_MHz": 8.66}, "As": {"Vzz_1e21_V_per_m2": 0.113, "asymmetry": 0.0, "Vzz_axis": "along c", "isotope": "75As", "quadrupole_coupling_size_MHz": 0.85, "highest_NQR_line_MHz": 0.425}, "O": {"Vzz_1e21_V_per_m2": 11.9, "asymmetry": 0.49, "isotope": "17O", "quadrupole_coupling_size_MHz": 7.39, "highest_NQR_line_MHz": 2.13}}}, "ground_state": {"method": "r²SCAN+U", "program": "dft", "energy_above_hull_meV_per_atom": 29, "magnetic_order": "ferromagnetic", "kind_of_order_is_decided_in_this_method": false}, "notes_on_the_results": {"notes": ["By Löwdin's projections, As's p orbital along the axis of Vzz holds 0.69 electrons, and the two across it 0.67 each on average. These counts move charge from anions to cations, so they compare only between sites with like neighbours, and to about 0.03 electron. In our tests an imbalance of under 0.2 electron followed the gradient poorly.", "The remaining notes are on the crystal's structure and ground state.", "The magnetic order is undecided, since the lowest states are too close to rank with confidence.", "The gap depends on the order: in r²SCAN+U and on the same k-points, another state, with opposed spins and no net moment, has a gap that is 0.10 eV wider.", "The electrons with a U may settle in several states, and this is the lowest that a search found in this cell."]}, "run_times": {"this_property": ["r²SCAN+U single point with electric field gradients (7 atoms, 8×8×8 k-mesh, spin-polarised): 50 s on 4 vCPUs (AMD EPYC).", "r²SCAN+U single point (7 atoms, 8×8×8 k-mesh, spin-polarised): 70 s on 4 vCPUs (AMD EPYC).", "Together these used 8.0 vCPU-minutes."]}}